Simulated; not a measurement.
{"formula": "RbHgGaF6", "space_group": "P312", "property": "orbital make-up of the electronic states", "method": {"name": "r²SCAN, with Löwdin's projections of the states", "program": "our DFT code", "known_error": "In our tests on 61 crystals, our DFT code and VASP agreed within 0.05 eV on a centre and 1 point on a share nine times in ten, but another choice of orbitals often changes a share by 10 to 60% of itself, and typically moves a centre by 0.1 eV, or by 0.3 for an early metal's d and 0.7 for a metal's p."}, "notes": ["Our DFT code projects the states on free atoms' orbitals, made orthogonal by Löwdin's method, and our own script averages over energy, so counts and shares are approximate.", "A shell's centre is the mean energy of the middle 80% of its filled states, over all its element's atoms, and its marks are the means around their 10% and 90% points. Its count includes its share of the bonds, so a formally empty shell has one too.", "What a shell has below the lowest energy that is counted, as in the 2s bands of N, O and F, is left out, so its count can be short.", "Energies are from the valence-band top, and states are counted down to −12 eV, or −17 for Rb 4p, Hg 5d and Ga 4s. A shell may have gaps between its marks, so its centre is a mean and needn't be a level. Weight in a distant band can pull a mark far out, and the centre too.", "The shares of the highest filled and the lowest empty state are means over any states that are degenerate with them. Those within 0.3 eV can differ, since a flatter band nearby can outweigh that state.", "These states are calculated without spin–orbit coupling, which would split Hg 5d and Rb 4p.", "The remaining notes are on the crystal's structure and ground state.", "The gap of a halide in r²SCAN is typically 25 to 35% too narrow, by our tests.", "With spin–orbit coupling a gap in r²SCAN is usually too narrow, so it needn't be nearer the real one than the gap without."], "caution": "Some of these results are doubtful; see the notes after them.", "structure": {"cell": {"a": 5.711, "c": 5.807}, "sites": [["Rb", "1a", 0, 0, 0], ["Hg", "1d", "1/3", "2/3", 0.5], ["Ga", "1f", "2/3", "1/3", 0.5], ["F", "6l", 0.4016, 0.0524, 0.687]], "relaxed_in": "r²SCAN", "starting_structure": "a calculated one from the Alexandria database"}, "values": {"filled_shells": {"Rb 4p": {"electrons_per_atom": 6.0, "centre_eV": -6.99, "lower_mark_eV": -7.0, "upper_mark_eV": -6.7}, "Hg 5d": {"electrons_per_atom": 9.9, "centre_eV": -3.42, "lower_mark_eV": -4.5, "upper_mark_eV": -0.6}, "Ga 4s": {"electrons_per_atom": 0.4, "centre_eV": -5.23, "lower_mark_eV": -5.3, "upper_mark_eV": -4.5}, "Ga 4p": {"electrons_per_atom": 0.5, "centre_eV": -3.26, "lower_mark_eV": -4.5, "upper_mark_eV": -1.8}, "F 2p": {"electrons_per_atom": 5.7, "centre_eV": -2.01, "lower_mark_eV": -4.3, "upper_mark_eV": -0.7}}, "shares_within_0.3_eV_of_the_valence_band_top_percent": {"F 2p": 70, "Hg 5d": 28, "the rest": 1}, "shares_within_0.3_eV_of_the_conduction_band_bottom_percent": {"F 2p": 17, "Ga 4s": 4, "the rest": 79}, "shares_of_the_highest_filled_state_percent": {"F 2p": 70, "Hg 5d": 29, "the rest": 1}, "shares_of_the_lowest_empty_state_percent": {"F 2p": 15, "Ga 4s": 4, "the rest": 81}}, "ground_state": {"method": "r²SCAN", "program": "our DFT code", "energy_above_hull_meV_per_atom": 29, "magnetic_order": "none"}, "notes_on_the_results": {"notes": ["The highest energy at which Rb 4p holds most of the states is −6.94 eV, and the next band begins 1.55 eV above that.", "The rest of the states lies in shells that aren't named, such as most elements' outer s, or in no orbital, as between the atoms. At the conduction-band bottom it is so large that the named shells are a poor description. Most metals' empty p shells aren't projected on, so their neighbours' counts and shares take in part of that weight."]}, "run_times": {"this_property": ["Our DFT code, r²SCAN single point with density of states (9 atoms, 5×5×5 k-mesh, 1,210-point k-mesh for the density of states): 19 s on 16 vCPUs (Intel Xeon)."]}}